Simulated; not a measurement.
{"formula": "Hf2AgAu", "space_group": "P4mm", "property": "optical response and colour of a metal", "method": {"name": "r²SCAN", "program": "dft", "known_error": "In our tests on 21 metals, its reflectance near 633 nm missed the measured one by 4 percentage points in the median, but by 19 to 28 in copper, TiN and AuAl₂, and in an earlier test by 38 in VN."}, "notes": ["The spectrum is that of independent particles, without local fields or spin–orbit coupling. The free electrons' damping isn't calculated, but taken as 0.1 eV. The transitions between bands are smeared by 0.1 eV, and their lifetimes, which would smooth peaks and dips, are left out.", "A reflectance is a flat surface's at normal incidence, and the colour is that of its mirror reflection in daylight. They and ε are means over polarisations. The film is free-standing and has that mean ε, and the sunlight is AM1.5G. The sphere is far smaller than the wavelength, and a value for a range is a mean over photon energy.", "r²SCAN puts the filled d bands of Ag and Au too high, so any transitions from them begin too low, in a true metal by some tenths of an eV.", "The lowest plasmon is taken as the first energy at which ε₁ rises through zero with an ε₂ under 2, or under 5 if that zero is sharp. The strongest peak of energy loss can lie far higher. Over 8 eV ε₁ often grazes zero, so the plasmon can be many eV wide, and another zero could have counted. Its energy hasn't been tested against measurement."], "structure": {"cell": {"a": 3.461, "c": 6.434}, "sites": [["Hf", "1a", 0, 0, 0], ["Hf", "1b", 0.5, 0.5, 0.2904], ["Ag", "1a", 0, 0, 0.5291], ["Au", "1b", 0.5, 0.5, 0.7707]], "relaxed_in": "r²SCAN", "starting_structure": "a calculated one from the Open Quantum Materials Database"}, "values": {"unscreened_plasma_energy_of_free_electrons_eV": 4.26, "least_unscreened_plasma_energy_over_polarisations_eV": 3.65, "polarisation_of_plasmon_and_onset": "across c", "lowest_plasmon_eV": 13.1, "interband_onset_eV": null, "reflectance_percent": {"450 nm": 57, "550 nm": 50, "633 nm": 50, "650 nm": 51}, "permittivity_at_633_nm": {"ε1": 8.0, "ε2": 21}, "interband_ε2": {"0.5 eV": 6.1, "0.75 eV": 5.4, "1 eV": 12, "1.25 eV": 23, "1.5 eV": 20, "2 eV": 20, "3 eV": 19, "5 eV": 6.9}, "colour_CIELAB": {"L*": 77, "a*": 0, "b*": -6, "C*": 6}, "sunlight_absorbed_by_an_opaque_piece_percent": 47, "daylight_through_a_10_nm_film_percent": 20, "width_of_hyperbolic_range_eV": 0.0, "absorption_of_a_small_sphere_in_water_um2_per_um3": {"400 to 700 nm": 10, "700 to 1350 nm": 4.4}, "mean_interband_ε2_from_800_to_2500_nm": 14}, "ground_state": {"method": "r²SCAN", "program": "dft", "energy_above_hull_meV_per_atom": 0, "magnetic_order": "none"}, "notes_on_the_results": {"notes": ["The free electrons' plasma energy is 4.26 eV (4.5 across c and 3.6 along c). The plasmon is given for light polarised across c, where the crystal conducts best. That polarisation's ε₁ first rises through zero at 0.82 eV, but with an ε₂ of 12 that is too damped to count as a plasmon. The lowest zero that is sharp, or has little loss, is the plasmon at 13.10 eV.", "Up to 8 eV, the mean ε₂ of the transitions between bands has local peaks of 28 at 2.5 eV and 8.7 at 5.7 eV. For light polarised across c, the ε₂ of the transitions between bands is already over 1 at 0.3 eV, the lowest energy that is looked at, so no onset is given. A clear window, in which it stays under 1 just above the plasmon, is looked for only where the plasmon lies under 5 eV.", "Between 0.5 and 5 eV, a small sphere of it in water absorbs with its most prominent peak at 4.84 eV, where its cross-section for each volume is 66 μm² per μm³ and ε is −0.95 + 5.6i for the polarisation that absorbs most. The sphere's plasmon needs ε₁ near −3.5 and a small ε₂.", "From 3.96 eV to 4.98 eV, ε₁ is negative for one polarisation and positive for another, and that is the widest of several such stretches. But to count as hyperbolic it has to be larger in size than ε₂ in both, and no such range is 0.05 eV wide. Within that stretch it comes nearest at 4.05 eV, where ε is −1.8 + 7.4i across c and 1.7 + 7.0i along c."]}, "run_times": {"this_property": ["r²SCAN single point with independent-particle optics (4 atoms, 810 k-points, 405-point k-mesh for the optics, 79 bands, k·p interpolation between the k-points): 38 s on 4 vCPUs (AMD EPYC)."]}}